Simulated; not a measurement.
{"film": "amorphous InGaZnO₄", "defect": "one added H", "method": "Plane-wave PAW DFT in VASP 6.6.1, with the potentials In_d, Ga_d_GW, Zn, O and H, at 450 eV, in a periodic amorphous cell of about 72 metal atoms, made self-consistent at the one k-point (¼, ¼, ¼). Each run begins with a rough one in PBEsol, which in a charged cell gives a BRMIX warning, as it starts from neutral atoms. Every run is a single point at a structure that r²SCAN relaxed in our DFT code, in a cell that a learned potential had quenched. A defect's structure is a minimum from a search about one site. It needn't be the lowest there, nor its charge the stable one. The cell has one defect for about 100 O, and a uniform background cancels any charge. Its O are matched to the perfect film's by the least movement, which also names any vacant site, and a distance from the defect is from the nearest of that site and its H. r²SCAN and LAK are meta-GGAs, and HSE06 is a screened hybrid. A shift is a core electron's binding energy, as XPS sees it, less its element's mean in the perfect cell. An initial-state shift has no hole, and is that of the depth of r²SCAN's 1s level, for the metals too. A shift with the hole comes from the cost in total energy of taking an electron from one atom's O 1s, In 3d, Ga 2p or Zn 2p shell and out of the cell, while the valence electrons relax, without spin, and the atoms and the other core electrons are held. That cost less the 1s level's depth is set against its mean over eight O, or two atoms of that metal, drawn at random from the perfect cell, and the difference is added to the initial-state shift. A defect's cell is aligned with the perfect one on the levels of the half of the atoms that lie furthest from the defect. The atoms described are any hydroxyl's O, the nearest metal to any H on metal and, where electrons are trapped, the nearby metal or pair of metals whose spheres gain most s electrons in r²SCAN. Beside an H, those must also match the metals that hold the electrons in our DFT code. If that leaves no O or no metal, the most changed one is added, which is that within 4 Å whose 1s level the defect moves most, up or down. In, Ga and Zn count as bonded to O within 2.65, 2.35 and 2.5 Å, and to H within 2.45, 2.2 and 2.25, and H to O within 1.3.", "film's_making": "The film is modelled by 8 cubic, periodic and stoichiometric cells of 168 atoms, with no surface and no hydrogen of their own. A learned potential cooled each from a melt, at 10 K/ps from 1,900 to 700 K, at no pressure. r²SCAN relaxed the cells to zero pressure, though a cube keeps a shear stress of about 1 GPa, and aged them: it put a vacancy (neutral, and +2) or a proton at each O, or a hydride beside each metal atom, relaxed, undid that and relaxed again, and kept any form that was over 0.04 eV lower with no O–O or metal–metal bond. A wider search can still find lower ones. A sputtered or ALD film isn't made so, and its structure may differ.", "known_errors": "An initial-state shift can have the wrong sign beside a defect: in our first 450 or so defects, r²SCAN's hole added 0.4 to 1.0 eV at a hydroxyl, and took 0.3 to 1.0 eV from a metal with trapped electrons, 0.2 ± 0.1 from a hydride's metal and 0.1 ± 0.2 from an O beside a vacancy. Beside a charged defect that was alone, with no free carriers, the shifts would be roughly 0.2 eV higher for each positive charge and lower for each negative one, which can be 100% of them, and that isn't added. The few drawn atoms leave the zero of the shifts with a hole unsure by about 0.04 eV, or 8% of a shift of 0.5 eV. In five defects' cells, a cutoff of 600 eV or four k-points moved r²SCAN's shifts by at most 0.01 eV, or 2% of their mean size. Between gases, such shifts were within about 5% of those of PySCF with all electrons, though each metal had only two or three gases. No larger cell was tried, and no second code has repeated a film.", "lab_check": "Against hydroxyls' measured O 1s shifts in eight crystalline hydroxides and oxyhydroxides, r²SCAN's were 14% (0.16 eV) off on average, mostly too small, which passes our bar of 25%. LAK's and HSE06's were 12% off. In amorphous InGaZnO₄, ZnGa₂O₄ and ZnAl₂O₄, seven separations of O 1s from a metal's line, less the same in that metal's own oxide, were 92% (0.23 eV) off in r²SCAN, which misses that bar, though the sources themselves scatter by 0.1 to 0.3 eV. The shifts of metal–metal bonds in GaSe and InSe had the right sign and were 33% too small, but are too few for a test. No shift at a vacancy or a hydride was checked.", "series": "XPS shifts: added H atoms in amorphous InGaZnO₄", "cell": {"name": "cell 4, site 122, from a later search", "atoms_with_no_defect": "In24 Ga24 Zn24 O96", "side_Å": 12.96, "film's_density_g/cm³": 5.84}, "charge": "+1", "hydrogen_is": "a hydroxyl", "atoms_within_4_Å_of_the_defect_or_described_below,_by_their_numbers_in_this_cell,_xyz_in_Å": "H 168: 0.00 0.00 0.00; O 89: 0.37 -0.73 -0.52; O 87: -2.37 -0.46 0.07; In 2: -1.48 -0.47 -1.93; Zn 54: 0.38 -2.35 0.76; Zn 69: 2.07 -0.09 -1.44; O 156: -1.31 1.53 -1.60; O 102: 1.52 1.86 1.36; Ga 24: 2.43 0.21 1.46; O 99: 1.29 -0.89 2.40; Zn 68: -0.63 -0.66 2.94; In 9: -2.81 1.29 1.08; O 104: 2.06 1.82 -1.79; O 149: -1.21 -2.30 2.03; O 116: -1.51 1.03 2.76; O 76: 3.28 -0.63 0.07; Zn 49: -0.28 2.53 2.18; O 127: -1.63 3.01 1.01; Zn 52: 1.88 3.06 -0.14; In 16: -2.61 -2.50 0.36; Ga 46: -0.31 2.87 -2.27; O 84: -0.41 -3.74 -0.60; O 131: -2.40 -2.46 -1.78; O 96: 1.98 -0.97 -3.25; O 91: -0.67 -1.16 -3.75", "atoms": [{"line": "O 1s of atom 89", "is": "a hydroxyl's O", "neighbours_(and_how_many_O_each_metal_has)": "Zn at 2.03 Å (4 O), Zn at 2.07 Å (5 O), In at 2.35 Å (6 O); H at 0.970 Å", "from_the_defect_Å": 0.97, "in_the_perfect_film": "Zn at 1.89 Å (4 O), Zn at 1.91 Å (4 O), In at 2.11 Å (6 O)", "moved_from_there_Å": 0.11, "initial-state_shift_in_r²SCAN_eV": 1.44, "of_which_the_change_from_the_perfect_film_eV": 2.0, "shift_with_the_hole_eV": {"r²SCAN": 2.08, "LAK": 2.24, "HSE06": 2.1}}, {"line": "Zn 2p of atom 54", "is": "the most changed metal within 4 Å", "neighbours": "O at 1.89, 2.04, 2.07, 2.11 and 2.37 Å; nearest metal Zn at 2.93 Å", "from_the_defect_Å": 2.5, "in_the_perfect_film": "O at 1.91, 1.91, 2.09 and 2.13 Å; nearest metal Zn at 2.95 Å", "moved_from_there_Å": 0.13, "initial-state_shift_in_r²SCAN_eV": 0.17, "of_which_the_change_from_the_perfect_film_eV": 0.41, "shift_with_the_hole_eV": {"r²SCAN": 0.21, "LAK": 0.24, "HSE06": 0.21}}], "other_atoms_within_4_Å": {"columns": "the atom (and its neighbours), its distance from the defect in Å, its initial-state shift in r²SCAN, and the change in that from the perfect film, in eV", "rows": ["O 87 (In3) 2.41 -0.48 0.23", "In 2 (6 O) 2.48 -0.02 0.34", "Zn 69 (4 O) 2.52 0.53 0.41", "O 156 (In2Ga) 2.58 -0.19 0.14", "O 102 (Ga2Zn2) 2.76 0.67 0.06", "Ga 24 (4 O) 2.84 0.25 0.11", "O 99 (GaZn3, was GaZn2) 2.87 0.61 0.24", "Zn 68 (4 O) 3.08 0.15 0.14", "In 9 (5 O) 3.27 -0.32 0.09", "O 104 (GaZn2) 3.28 0.47 0.10", "O 149 (In2Zn2) 3.30 0.70 0.11", "O 116 (In2Zn2) 3.32 0.14 0.07", "O 76 (InGaZn2) 3.34 0.71 0.13", "Zn 49 (4 O) 3.35 0.01 0.07", "O 127 (In2Zn) 3.57 -0.73 0.05", "Zn 52 (4 O) 3.59 0.09 0.05", "In 16 (5 O) 3.63 0.35 0.09", "Ga 46 (4 O) 3.67 0.10 0.04", "O 84 (GaZn3) 3.81 -0.07 0.19", "O 131 (In3Ga) 3.87 0.37 0.12", "O 96 (Ga2Zn2) 3.93 0.73 0.14", "O 91 (In2Ga) 3.98 -0.35 0.12"]}, "initial-state_shifts_in_r²SCAN_of_the_cell's_95_O_other_than_a_hydroxyl's": {"mean_change_from_the_perfect_film_of_the_13_within_4_Å_eV": 0.13, "greatest_eV": {"here": 1.13, "at_the_same_sites_in_the_perfect_film": 1.13}, "number_over_+0.8_eV": {"here": 1, "at_the_same_sites_in_the_perfect_film": 1}}, "rough_addition_to_the_shifts_beside_the_defect_if_it_were_alone,_with_no_background_or_free_carriers,_as_a_point_charge_in_the_film's_calculated_static_permittivity_eV": 0.2, "mean_seconds_for_one_hole_on_16_vCPUs,_with_the_last_two_starting_from_r²SCAN's_orbitals": {"the start in PBEsol": 248, "r²SCAN": 464, "LAK": 558, "HSE06": 2904}, "run_times": ["r²SCAN ground state, with core levels and field gradients, in VASP, 2 runs (168 to 169 atoms): 669 to 1,881 s each on 16 vCPUs (AMD EPYC, Intel Xeon).", "single points with a core hole in r²SCAN, then LAK, then HSE06, in VASP, 2 runs (169 atoms): 3,177 to 5,173 s each on 16 vCPUs (AMD EPYC, Intel Xeon).", "LAK ground state, with core levels and field gradients, in VASP (169 atoms): 702 s on 16 vCPUs (AMD EPYC).", "HSE06 ground state, with core levels and field gradients, in VASP (169 atoms): 3,061 s on 16 vCPUs (Intel Xeon)."]}